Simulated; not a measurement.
{"molecule": "AlF2(NH2)", "what": "The cross section and rate for the ionisation of amidodifluoroaluminium by electrons, with its polarisability, in the gas", "formula": "H2AlF2N", "ligands": {"NH2": "amido"}, "about": "Each species is calculated as one molecule in vacuum, in its lowest form found. Molecules are chosen to fill series, and some have never been made.", "series": ["The ions of MF2(NH2), in the gas", "The ions of Al(NH2)X2, in the gas", "The ions of AlF2X, in the gas", "The ions of AlFₙ(NH2), in the gas", "The ions of AlF₃₋ₙ(NH2)ₙ, in the gas"], "method": {"structure": "The lowest form found of the neutral, a singlet, from starts that the learned potential OrbMol-v2 proposed. It was relaxed in ωB97X-D3(BJ), in PySCF.", "cross_section": "The binary-encounter-Bethe (BEB) model of Kim and Rudd (Phys. Rev. A 50, 3954), a formula with no fitted constant, on the binding and kinetic energies of Hartree–Fock orbitals from PySCF 2.15.1. Those are in def2-TZVP. The level with the largest share (100%) of the orbital that ωB97X-D3(BJ)'s ion lacks is moved to ωB97M-V's vertical ionisation energy, as is any that lies above that, and the others keep Hartree–Fock's energies, which are often too deep. The rates depend strongly on those levels, so they're rougher than the peak. It's the total over all the ions that a collision gives, but leaves out excitation followed by autoionisation. Orbitals of like energies are listed together. Atoms beyond Ne have that basis uncontracted, and SBKJC core potentials, after Huo and Kim (Chem. Phys. Lett. 319, 576). Ionisation from those cores is left out.", "on_G₀W₀'s_levels": "The same sum, on ωB97X-D3(BJ)'s orbitals in that basis, with their binding energies from PySCF's G₀W₀ (density-fitted, by analytic continuation), and with no level moved. Each estimates a band of the photoelectron spectrum, without spin–orbit coupling, though beyond about 20 eV a real band often breaks up into satellites. Levels that DFT puts deeper than 40 eV only keep DFT's energies, and are marked so. A level's make-up is Löwdin's, in the free atoms' orbitals.", "dipole_and_polarisability": "ωB97M-V without its VV10 term, in PySCF, with all electrons in x2c-TZVPPall and diffuse functions. The polarisability is the electronic part alone, from the dipole in small static fields."}, "checks_against_measurements": ["On 13 measured peak cross sections of main-group molecules (etchants, CO2 and halides of Si, Ga, Ge and Sn), BEB on Hartree–Fock's levels is off by a mean of 1.54 Å² (20.6%), and it misses the limits that were set beforehand (20% in values, 50% in their differences, and 85% of those with the right sign). Its mean signed error is -9.8%, and its largest is 3.71 Å². Its differences between related molecules are 38% off, and 10 of the 11 that are clearly not zero have the right sign. On those 13, BEB on G₀W₀'s levels is off by 22.7%, and misses the limits too. On 7 more (alcohols, oxides of nitrogen and C2H2), which are too few to judge, the two are off by 12.5% and 20.6%, or 16.1% and 19.5% with a rough value for SiMe4.", "The rates, and the cross sections away from the peak, aren't checked.", "On 240 measured photoelectron bands up to 20 eV, of 50 small closed-shell molecules with no metal (matched in order), G₀W₀ is off by a mean of 0.24 eV (1.6%) and at most 1.0 eV, which passes the limit of 3% that was set beforehand. On 58 measured first bands of closed shells, many with heavy atoms, G₀W₀ is off by a mean of 0.15 eV (1.3%) and at most 0.5 eV, which passes the limit of 3% that was set beforehand. Radicals' aren't checked.", "On 16 measured polarisabilities (of hydrides, halides, three metallocenes and OsO4), ωB97M-V is off by a mean of 0.31 Å³ (3.6%), which passes the limit of 6% that was set beforehand, as do its trends. It had no case like this one, so this counts as unchecked."], "vertical_ionisation_energy_eV": {"ωB97M-V": 10.8, "PBE0-D3(BJ)": 10.7, "r²SCAN-D4": 10.61, "B2GP-PLYP-D3(BJ)": 10.75, "CCSD(T)": 10.82}, "Hartree–Fock_orbitals_[binding_eV,kinetic_eV,electrons]": [[11.6, 38.2, 2, "moved to the ionisation energy"], [15.8, 47.1, 2], [16.9, 81.9, 4], [17.4, 75.9, 4], [17.8, 60.4, 2], [18.3, 57.7, 2], [19.1, 71.1, 2], [30.7, 49.2, 2], [42.0, 104.0, 4], [423.0, 601.8, 2], [714.6, 1013.4, 4]], "BEB_cross_section_Å²": {"12 eV": 0.119, "15 eV": 0.418, "20 eV": 1.3, "30 eV": 3.35, "50 eV": 5.42, "70 eV": 6.18, "100 eV": 6.41, "200 eV": 5.6, "500 eV": 3.55, "1000 eV": 2.22}, "its_peak": {"eV": 98, "Å²": 6.41}, "BEB_rate_coefficient_for_Maxwellian_electrons_m³_per_s": {"kT = 2 eV": {"value": 6.8e-17, "with_the_methods'_highest_and_lowest_ionisation_energies": [6.7e-17, 7.6e-17]}, "kT = 3 eV": {"value": 6.4e-16, "with_the_methods'_highest_and_lowest_ionisation_energies": [6.4e-16, 6.9e-16]}, "kT = 5 eV": {"value": 5.1e-15, "with_the_methods'_highest_and_lowest_ionisation_energies": [5.1e-15, 5.3e-15]}, "kT = 10 eV": {"value": 3.3e-14, "with_the_methods'_highest_and_lowest_ionisation_energies": [3.3e-14, 3.3e-14]}}, "on_G₀W₀'s_levels": {"G₀W₀_levels_[binding_eV,kinetic_eV,electrons,make-up]": [[10.9, 39.5, 2, "92% N 2p"], [14.8, 64.8, 2, "52% F 2p, 38% N 2p"], [15.1, 83.7, 4, "98% F 2p"], [15.6, 76.7, 2, "91% F 2p"], [15.8, 63.6, 2, "64% F 2p, 24% N 2p"], [16.2, 82.1, 2, "94% F 2p"], [17.3, 36.9, 2, "64% N 2p, 30% H 1s"], [17.4, 64.7, 2, "69% F 2p"], [27.0, 50.1, 2, "63% N 2s, 27% H 1s"], [36.5, 104.7, 4, "89% F 2s"], [391.8, 601.4, 2, "100% N 1s", "DFT's"], [672.9, 1012.9, 4, "100% F 1s", "DFT's"]], "BEB_cross_section_Å²": {"12 eV": 0.106, "15 eV": 0.403, "20 eV": 1.7, "30 eV": 3.99, "50 eV": 6.24, "70 eV": 7.02, "100 eV": 7.22, "200 eV": 6.24, "500 eV": 3.93, "1000 eV": 2.45}, "its_peak": {"eV": 94, "Å²": 7.23}, "BEB_rate_coefficient_for_Maxwellian_electrons_m³_per_s": {"kT = 2 eV": 7.3e-17, "kT = 3 eV": 7.5e-16, "kT = 5 eV": 6.1e-15, "kT = 10 eV": 3.9e-14}, "agreement": "Its first level, at 10.88 eV, is 1% above ωB97M-V's vertical ionisation energy. Its peak is 13% above that on Hartree–Fock's levels, and its rate at kT = 3 eV is 16% above theirs."}, "in_ωB97M-V": {"dipole_moment_D": 2.5, "mean_polarisability_Å³": 4.64}, "atoms_in_ωB97X-D3(BJ)_Å": "Al 0.000 0.000 0.000; F 0.194 -1.372 -0.889; F 1.206 1.121 -0.006; N -1.457 0.269 0.929; H -1.629 1.085 1.492; H -2.236 -0.368 0.969", "run_times": ["ωB97X-D3(BJ) relaxations of a neutral species, with its vibrations, and its single points in four functionals and with spin–orbit coupling, and its ions at that structure, its Hartree–Fock orbitals and its dipole in small fields, in PySCF (6 atoms): 185 s on 4 vCPUs (Intel Xeon).", "ωB97X-D3(BJ) single points of a neutral and its cation, with the neutral's Hartree–Fock orbitals and G0W0 levels, in PySCF (6 atoms): 22 s on 4 vCPUs (AMD EPYC)."]}